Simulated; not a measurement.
{"formula": "SrIrSbO6", "space_group": "P-31c", "property": "Mössbauer parameters", "of": {"nucleus": "121Sb"}, "method": {"name": "r²SCAN", "program": "dft", "known_error": "In our tests its isomer shifts missed 16 measured ones by 0.5 mm/s on average, and its quadrupole couplings missed 83 measured ones of various elements, three of them Sb's, by 10% in the median."}, "notes": ["The parameters are for atoms at rest. Velocities are for the γ ray of 37.13 keV. The coupling is eQVzz, for the ground level's tabulated quadrupole moment Q of −543 mb (Stone, IAEA, INDC(NDS)-0833, 2021).", "The hyperfine field rests on the calculated magnetic order, leaves out its orbital and dipolar parts, and isn't given as a value. At Sb in Pd₂MnSb it was 15% too large (Phys. Rev. C 13, OSTI 7362589).", "The isomer shift is against InSb, from the density at the nucleus by a straight line that is fitted to the measured shifts of 16 sites. In our tests that line put InSb itself at +0.47 mm/s, and not at zero. How well it ranks similar crystals hasn't been tested.", "Spin–orbit coupling is left out, which can move the gradients at and beside Ir and Sb. In our tests it moved some heavy elements' by next to nothing, and Bi's in Bi₂Se₃ by over half.", "The gradients are those of the magnetic state, whose order, uneven filling of the orbitals or slight distortion can give a site a gradient or an asymmetry that the structure's symmetry forbids.", "The remaining notes are on the crystal's structure and ground state.", "With spin–orbit coupling a gap in r²SCAN is usually too narrow, so it needn't be nearer the real one than the gap without.", "The magnetic orders were compared without spin–orbit coupling, which is strong on Ir, and can change which is lowest.", "r²SCAN can choose the wrong magnetic order, or give one to a crystal that really has none."], "caution": "The crystal's structure or ground state is in some doubt; see the notes after the results.", "structure": {"cell": {"a": 5.274, "c": 10.719}, "sites": [["Sr", "2b", 0, 0, 0], ["Ir", "2c", "1/3", "2/3", 0.25], ["Sb", "2d", "2/3", "1/3", 0.25], ["O", "12i", 0.0047, 0.3797, 0.148]], "relaxed_in": "r²SCAN", "starting_structure": "a calculated one from the Alexandria database"}, "values": {"sites": {"Sb": {"isomer_shift_mm_per_s": 6.44, "quadrupole_coupling_mm_per_s": -2.61, "Vzz_1e21_V_per_m2": 5.95, "asymmetry": 0, "Vzz_axis": "along c", "contact_hyperfine_field_T": null}}}, "ground_state": {"method": "r²SCAN", "program": "dft", "energy_above_hull_meV_per_atom": 34, "magnetic_order": "antiferromagnetic", "kind_of_order_is_decided_in_this_method": false}, "notes_on_the_results": {"notes": ["At Sb the calculation gives a contact hyperfine field of size 5.3 T.", "By Löwdin's projections, Sb's valence shell holds 1.04 s and 1.74 p electrons, of which the p orbital along the axis of Vzz holds 0.56 electrons, and the two across it 0.59 each on average. These counts move charge from anions to cations, so they compare only between sites with like neighbours, and to about 0.03 electron. In our tests an imbalance of under 0.2 electron followed the gradient poorly. In a few test crystals an s electron was worth about −19 mm/s of shift, and a p electron +1.", "The remaining notes are on the crystal's structure and ground state.", "The magnetic order is undecided, since the lowest states are too close to rank with confidence.", "Without a U, the gap in r²SCAN of a compound with moments on an open d shell can be several times too narrow.", "By the formula's charges, its Ir has four 5d electrons, and in an octahedron spin–orbit coupling usually leaves such an ion with no moment (J = 0). So the real crystal may well have no moments on Ir, and no order of them. In our tests K₂OsBr₆ and Ba₂YIrO₆ kept their moments even with the coupling, though both are really non-magnetic (Warzanowski et al., doi:10.1103/PhysRevB.108.125120, 2023; and Hammerath et al., arXiv:1707.06027, 2017)."]}, "run_times": {"this_property": ["r²SCAN single point with electric field gradients (18 atoms, 196 k-points, spin-polarised): 26 s on 16 vCPUs (AMD EPYC).", "r²SCAN single point (18 atoms, 196 k-points, spin-polarised): 26 s on 16 vCPUs (AMD EPYC).", "Together these used 14 vCPU-minutes."]}}